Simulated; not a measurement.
{"formula": "BaMgBiSb", "space_group": "I4/mmm", "property": "plasma frequency and Fermi velocity", "method": {"name": "r²SCAN+rVV10", "program": "The DFT code and BoltzTraP2 26.3.1", "known_error": "In our tests on 28 metals, its plasma frequencies missed the measured ones by 13% in the median and were mostly too high, most of all in the magnets Fe and FeSn, at 1.7 and 2.6 times the measured."}, "caution": "Some of these results are doubtful; see the notes after them.", "structure": {"cell": {"a": 4.627, "c": 24.734}, "sites": [["Ba", "4e", 0, 0, 0.1135], ["Mg", "4d", 0, 0.5, 0.25], ["Bi", "4c", 0, 0.5, 0], ["Sb", "4e", 0, 0, 0.3198]], "relaxed_in": "r²SCAN+rVV10", "starting_structure": "a calculated one from the Open Quantum Materials Database"}, "values": {"plasma_frequency_eV": null, "rms_fermi_velocity_1e5_m_per_s": null, "resistivity_times_mean_free_path_1e-16_ohm_m2": null}, "ground_state": {"method": "r²SCAN+rVV10", "program": "dft", "energy_above_hull_meV_per_atom": 0, "magnetic_order": "none"}, "notes_on_the_results": {"notes": ["The sums over the Fermi surface are at 300 K, without spin–orbit coupling. The plasma frequency is Drude's, unscreened. All electrons are taken to have one mean free path λ, which isn't calculated. Correlations that make electrons heavier are left out. The figures below failed a check, so they are only a guide, and aren't given as values.", "The plasma frequency is 4.08 eV in the ab plane and 0.42 along c, with a root mean square of 3.34. The root-mean-square velocity is 8.51 × 10⁵ m/s. On their own k-mesh, these sums have 0.19 states per eV and atom at the Fermi level.", "The resistivity times λ is 38.1 × 10⁻¹⁶ Ω m² in the ab plane and 675 along c, with a harmonic mean of 55.6.", "These figures aren't settled: between the two densest k-meshes that were used, the lowest, the middle and the highest plasma frequency differ by 0.19, 0.54 and 0.54 eV, and their root mean square by 13%.", "A check of the slopes at some points suggests that the interpolation makes the plasma frequency about 4% too low.", "The remaining notes are on the crystal's structure and ground state.", "The ground state's bands, in r²SCAN+rVV10, touch or overlap only slightly, and that functional can close a real gap.", "Spin–orbit coupling takes the ground state's density of states at the Fermi level from 0.16 to 0.12 per eV per atom."]}, "run_times": {"this_property": ["r²SCAN+rVV10 single point with band energies (8 atoms, 100 k-points, bands at 40 k-points): 14 s on 4 vCPUs (AMD EPYC).", "r²SCAN+rVV10 single point with band energies, 16 runs (8 atoms, 100 k-points): from 9 s (bands at 87 k-points) to 60 s (bands at 2,518 k-points) on 16 vCPUs, summing to 7.4 min.", "BoltzTraP2, band interpolation and Boltzmann transport, 5 runs (8 atoms, 4 bands): from 5 s (40 irreducible k-points) to 19 s (1,223 irreducible k-points) on 4 vCPUs (AMD EPYC), summing to 51 s.", "BoltzTraP2, band interpolation and Boltzmann transport, 2 runs (8 atoms, 4 bands): 72 s (3,553 irreducible k-points) and 8.7 min (10,074 irreducible k-points) on 32 vCPUs (AMD EPYC).", "Together these used 7.3 vCPU-hours."]}}